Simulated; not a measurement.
{"material": "amorphous Si₅₈N₄₂ at 2.467 g/cm³", "family": "covalent amorphous films", "design": {"base": "Si", "second": "N", "second_percent": 42, "third": null, "third_percent": 0, "fourth": null, "fourth_percent": 0, "packing": 89}, "nominal_atomic_percent": {"N": 42.0, "Si": 58.0}, "method": "One cell of this glass, which learned potentials quenched from the melt and DFT then relaxed. One cell's values scatter about the glass's. Springs hindered gas molecules from forming while it was hot, and where there is Si they also hinder any O from bonding to C or H. The density is an input. So fast a quench leaves far more dangling bonds than a real film has, and the composition may really crystallise or unmix. VASP then calculated the cells in r²SCAN+rVV10 at one k-point, without spin. A cell counts as relaxed if no force is over 0.15 eV/Å. A learned potential proposes how the ions follow a strain or a field, and directions in which it slides are pinned. That can leave one cell's modulus a fifth too high. The moduli are Voigt's averages, an upper bound. Neighbours are counted within 0.4 Å of the sum of their covalent radii but not across four-membered rings, and their means are over the atoms other than hydrogen. The mean bond length averages each kind of bond's median, and leaves out bonds to hydrogen. The formation energy is from the elements' crystals and molecules, whose runs had their own cutoff and k-meshes, with no correction. The electrons' responses are plain r²SCAN's. The spectrum is of independent electrons on a finer mesh, with the empty bands raised by HSE06's shift. The index is at 633 nm, from ε∞ in a finite field, with that spectrum's dispersion. A defect's absorption can pull a cell's index below √ε∞.", "check_against_measurements": {"summary": "Against measurements on deposited films, at their measured densities, this method's mean error, and its root-mean-square error in a change, were: Young's modulus 15% high and 31% (9 cases, and 4 with no value); index 31% high and 76% (10 cases, and 7 with no value); dielectric constant κ 4% low and 23% (13 cases, and 1 with no value). Over amorphous materials of all sorts, they were 1% high and 2% for 50 bond lengths, and 1% high and 13% for 53 coordination numbers. The index did no better than predicting no change. No formation energy or thermal conductivity was compared.", "properties": {"Young's modulus": {"bar": "missed, with an error in a change of 31%, against a bar of 22% and 143% for predicting no change", "least_change_taken_as_resolved": "37%"}, "dielectric constant κ": {"bar": "missed, with an error in a change of 23%, against a bar of 15% and 40% for predicting no change", "least_change_taken_as_resolved": "27%"}, "mean bond length": {"bar": "missed, with an error in a change of 2.7% among films, against a bar of 2% and 22% for predicting no change", "least_change_taken_as_resolved": "4%"}, "mean coordination number": {"bar": "missed, with an error in a change of 13% (15% among films), against a bar of 10% and 69% for predicting no change", "least_change_taken_as_resolved": "17%"}}, "failed": {"refractive index": "an error in a change of 76%, against a bar of 3.5% and 18% for predicting no change"}}, "atoms_in_the_cell": {"N": 42, "Si": 58}, "density_g_per_cm3": 2.467, "youngs_modulus_gpa": 168.283, "mean_coordination": 3.58, "mean_bond_length_angstrom": 1.949, "formation_energy_ev_per_atom": -0.664, "pressure_gpa": -4.897, "bulk_modulus_gpa": 95.837, "shear_modulus_gpa": 69.691, "failures": [], "structure_from_the_learned_potential": {"cubic_cell_side_angstrom": 11.428, "positions_angstrom": {"N": [[7.64, 2.289, 0.099], [10.655, 8.329, 4.384], [8.621, 6.88, 2.999], [8.837, 6.967, 8.658], [0.541, 2.246, 2.751], [7.463, 4.745, 1.573], [10.125, 3.66, 8.918], [7.669, 4.769, 10.11], [9.06, 0.616, 4.379], [1.241, 2.445, 10.181], [10.938, 8.436, 7.233], [10.611, 3.208, 0.374], [0.782, 2.505, 7.572], [8.485, 7.053, 0.13], [6.959, 11.306, 1.486], [5.209, 4.079, 0.057], [9.557, 0.924, 1.765], [8.041, 4.633, 7.28], [7.306, 2.12, 5.819], [0.039, 10.754, 3.19], [1.679, 7.961, 3.238], [2.574, 3.662, 1.28], [1.437, 9.84, 5.395], [9.832, 2.984, 6.098], [0.273, 11.097, 7.825], [11.025, 7.546, 10.147], [9.453, 9.763, 9.089], [7.368, 11.272, 10.201], [6.451, 11.053, 4.182], [0.83, 4.985, 10.709], [8.825, 9.737, 2.808], [9.94, 1.076, 9.892], [8.805, 6.927, 5.827], [7.993, 4.575, 4.45], [10.803, 7.864, 1.629], [0.081, 1.022, 5.379], [1.852, 7.194, 0.412], [9.146, 0.505, 7.19], [7.304, 2.197, 2.967], [0.464, 5.272, 2.118], [2.567, 0.669, 6.473], [7.631, 2.285, 8.751]], "Si": [[0.932, 0.972, 6.841], [6.127, 10.986, 0.02], [0.925, 7.063, 1.908], [10.116, 11.329, 8.519], [10.494, 7.42, 5.853], [3.77, 1.742, 7.147], [4.458, 10.008, 8.978], [4.947, 4.481, 3.681], [6.107, 8.152, 9.563], [8.382, 3.862, 8.787], [3.524, 6.615, 0.305], [4.227, 5.285, 7.896], [2.186, 6.497, 8.14], [5.954, 8.093, 2.107], [7.079, 3.917, 3.108], [2.688, 11.127, 5.03], [2.114, 2.647, 8.681], [11.1, 4.938, 0.562], [7.82, 6.531, 10.042], [10.877, 2.586, 10.101], [4.844, 8.615, 0.123], [2.053, 3.802, 11.008], [3.955, 3.873, 5.9], [7.916, 6.324, 4.465], [0.642, 9.242, 4.0], [2.084, 4.843, 4.837], [7.993, 6.38, 7.245], [0.867, 0.769, 3.851], [4.1, 4.56, 1.429], [7.657, 6.524, 1.59], [0.86, 9.59, 7.077], [10.139, 8.149, 8.766], [10.912, 3.654, 7.315], [2.882, 7.088, 4.24], [7.834, 1.373, 1.551], [9.69, 8.209, 2.943], [9.864, 1.264, 5.741], [4.415, 8.275, 5.815], [6.947, 3.958, 0.075], [5.089, 10.534, 5.226], [10.199, 7.043, 0.201], [0.545, 5.623, 6.476], [4.093, 4.683, 10.191], [7.532, 1.242, 7.346], [7.398, 1.12, 4.368], [9.78, 11.138, 3.073], [10.734, 2.1, 1.625], [5.453, 6.789, 4.005], [7.832, 9.762, 9.582], [1.46, 3.913, 2.649], [5.454, 0.081, 7.386], [8.183, 1.382, 10.124], [5.745, 7.053, 7.444], [3.858, 10.812, 11.14], [2.927, 8.715, 7.742], [1.129, 6.648, 10.288], [8.258, 3.643, 5.869], [7.083, 10.087, 2.769]]}}, "structure_relaxed_by_dft": {"cubic_cell_side_angstrom": 11.428, "positions_angstrom": {"N": [[7.674, 2.301, 0.109], [10.686, 8.287, 4.381], [8.618, 6.874, 2.996], [8.807, 6.961, 8.642], [0.57, 2.247, 2.772], [7.489, 4.743, 1.574], [10.119, 3.677, 8.897], [7.668, 4.773, 10.108], [9.055, 0.571, 4.376], [1.267, 2.497, 10.083], [10.913, 8.424, 7.234], [10.659, 3.202, 0.366], [0.705, 2.498, 7.521], [8.504, 7.057, 0.115], [7.023, 11.277, 1.494], [5.238, 4.121, 0.079], [9.602, 0.903, 1.765], [8.029, 4.644, 7.267], [7.297, 2.11, 5.806], [0.059, 10.736, 3.206], [1.745, 7.944, 3.258], [2.577, 3.682, 1.273], [1.439, 9.803, 5.424], [9.794, 2.97, 6.072], [0.232, 11.076, 7.831], [11.02, 7.538, 10.137], [9.407, 9.751, 9.106], [7.372, 11.32, 10.195], [6.453, 11.013, 4.19], [0.858, 5.013, 10.725], [8.844, 9.706, 2.824], [9.945, 1.09, 9.874], [8.769, 6.947, 5.811], [7.965, 4.584, 4.441], [10.827, 7.842, 1.634], [0.064, 0.983, 5.394], [1.876, 7.204, 0.402], [9.113, 0.5, 7.196], [7.357, 2.171, 2.963], [0.484, 5.273, 2.118], [2.536, 0.633, 6.523], [7.63, 2.305, 8.747]], "Si": [[0.903, 0.959, 6.876], [6.179, 10.909, 0.04], [0.969, 7.065, 1.919], [10.088, 11.321, 8.524], [10.48, 7.39, 5.854], [3.699, 1.748, 7.213], [4.462, 10.114, 9.055], [4.963, 4.392, 3.651], [6.052, 8.127, 9.46], [8.379, 3.883, 8.778], [3.559, 6.656, 0.274], [4.161, 5.242, 7.88], [2.204, 6.534, 8.138], [5.97, 8.058, 2.046], [7.089, 3.885, 3.091], [2.684, 11.106, 5.09], [2.072, 3.025, 8.512], [11.127, 4.926, 0.557], [7.778, 6.545, 10.038], [10.925, 2.586, 10.055], [4.9, 8.646, 0.076], [2.071, 3.789, 10.971], [3.946, 3.821, 5.887], [7.849, 6.343, 4.452], [0.672, 9.211, 4.01], [2.123, 4.888, 4.847], [7.941, 6.398, 7.223], [0.873, 0.762, 3.879], [4.113, 4.568, 1.437], [7.673, 6.52, 1.573], [0.843, 9.581, 7.11], [10.104, 8.143, 8.763], [10.877, 3.644, 7.282], [2.995, 7.116, 4.319], [7.883, 1.354, 1.545], [9.709, 8.185, 2.948], [9.843, 1.238, 5.741], [4.25, 8.348, 5.974], [6.972, 3.959, 0.076], [5.089, 10.521, 5.261], [10.211, 7.05, 0.196], [0.547, 5.614, 6.494], [4.113, 4.702, 10.21], [7.503, 1.245, 7.352], [7.396, 1.101, 4.367], [9.804, 11.114, 3.072], [10.776, 2.086, 1.615], [5.41, 6.681, 3.855], [7.803, 9.749, 9.697], [1.476, 3.916, 2.656], [5.419, 0.114, 7.391], [8.195, 1.409, 10.118], [5.667, 7.016, 7.386], [3.902, 10.844, 11.208], [2.907, 8.819, 7.875], [1.138, 6.658, 10.272], [8.235, 3.646, 5.854], [7.099, 10.052, 2.775]]}}, "run_times": ["melt and quenches on learned NEPs in LAMMPS, and an anneal on PET-MAD-S 1.6, 6 runs (100 atoms): 2,502 to 5,611 s each on 4 vCPUs (AMD EPYC, Intel Xeon).", "r²SCAN+rVV10 relaxation in VASP, 6 runs (100 atoms): 304 to 1,259 s each on 16 vCPUs (AMD EPYC, Intel Xeon).", "r²SCAN response to a field in VASP, 4 runs (100 atoms): 1,037 to 2,680 s each on 16 vCPUs (AMD EPYC, Intel Xeon).", "r²SCAN response to a field in VASP (again, by damped steps, as the Born charges had missed their sum rule), 4 runs (100 atoms): 2,948 to 5,546 s each on 16 vCPUs (AMD EPYC, Intel Xeon).", "r²SCAN+rVV10 force constants in VASP, 4 runs (100 atoms): 512 to 736 s each on 16 vCPUs (AMD EPYC, Intel Xeon).", "r²SCAN+rVV10 elastic constants in VASP, 6 runs (100 atoms): 617 to 1,253 s each on 16 vCPUs (AMD EPYC, Intel Xeon).", "HSE06 levels in VASP, 4 runs (100 atoms): 110 to 138 s each on 16 vCPUs (AMD EPYC).", "r²SCAN optical spectrum in VASP, 4 runs (100 atoms): 352 to 631 s each on 16 vCPUs (AMD EPYC, Intel Xeon)."]}